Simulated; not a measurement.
{"formula": "SrHfCu10", "space_group": "Pmmm", "property": "Bader charges", "method": {"name": "r²SCAN, with Bader's analysis of the density", "program": "our DFT code", "known_error": "In our tests on over 100 crystals, our DFT code's and VASP's mean charges of an element differed by 0.01 e in the median, and by about 0.3 e at most, in perchlorates, where our DFT code's match a calculation with all the electrons."}, "notes": ["Sites are numbered by element in the order of the structure's list, and are given only where an element's atoms differ by 0.05 e or more.", "A Bader charge is not an oxidation state: in a salt it's usually smaller, and in an alloy it also counts how the atoms share the space.", "Our own script averages the atoms' charges, and gives any maximum of the density on a bond between two like atoms of a non-metal or metalloid to those atoms.", "Electrons between the atoms, as in an electride, count as an atom's unless the density has a maximum there.", "The values leave out spin–orbit coupling."], "values": {"mean_charges_e": {"Sr": 1.33, "Hf": 1.72, "Cu": -0.3}, "charges_of_unlike_sites_e": {"Cu1": -0.24, "Cu2": -0.31, "Cu3": -0.34, "Cu4": -0.35, "Cu5": -0.28}, "mean_basin_volumes_Å3": {"Sr": 17.4, "Hf": 15.2, "Cu": 14.2}}, "structure": {"cell": {"a": 4.009, "b": 5.008, "c": 8.686}, "sites": [["Sr", "1a", 0, 0, 0], ["Hf", "1g", 0, 0.5, 0.5], ["Cu", "1d", 0.5, 0, 0.5], ["Cu", "1f", 0.5, 0.5, 0], ["Cu", "2q", 0, 0, 0.3453], ["Cu", "2r", 0, 0.5, 0.1835], ["Cu", "4v", 0.5, 0.2606, 0.2677]], "relaxed_in": "r²SCAN", "starting_structure": "a calculated one from the Alexandria database"}, "ground_state": {"method": "r²SCAN", "program": "our DFT code", "energy_above_hull_meV_per_atom": 59, "magnetic_order": "none"}, "repeats": [{"of": "Bader's analysis", "report": ["The program critic2 divided VASP's r²SCAN density of our DFT code's structure among the atoms by Bader's method.", "Bader charges, in e, as each element's mean: Sr +1.32, Hf +1.67 and Cu −0.30.", "Where an element's atoms differ, their charges by site are: Cu1 −0.24, Cu2 −0.31, Cu3 −0.33, Cu4 −0.35 and Cu5 −0.27."]}], "run_times": {"this_property": ["Our DFT code, r²SCAN single point with Bader charges (12 atoms, 504 k-points): 88 s on 4 vCPUs (Intel Xeon)."]}}